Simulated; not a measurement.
{"formula": "NiRhPd4", "space_group": "C2/m", "property": "Bader charges", "method": {"name": "r²SCAN, with Bader's analysis of the density", "program": "our DFT code", "known_error": "In our tests on over 100 crystals, our DFT code's and VASP's mean charges of an element differed by 0.01 e in the median, and by about 0.3 e at most, in perchlorates, where our DFT code's match a calculation with all the electrons."}, "notes": ["A Bader charge is not an oxidation state: in a salt it's usually smaller, and in an alloy it also counts how the atoms share the space.", "Our own script averages the atoms' charges, and gives any maximum of the density on a bond between two like atoms of a non-metal or metalloid to those atoms.", "Electrons between the atoms, as in an electride, count as an atom's unless the density has a maximum there.", "The remaining notes are on the crystal's structure and ground state.", "r²SCAN can give a metal moments that are too large, or that the real one lacks, and can choose the wrong order."], "caution": "The crystal's structure or ground state is in some doubt; see the notes after the results.", "structure": {"cell": {"a": 14.15, "b": 2.728, "c": 4.714, "beta": 109.96}, "sites": [["Ni", "2a", 0, 0, 0], ["Rh", "2d", 0, 0.5, 0.5], ["Pd", "4i", 0.1642, 0, 0.8273], ["Pd", "4i", 0.3396, 0, 0.6803]], "relaxed_in": "r²SCAN", "starting_structure": "a calculated one from the Alexandria database"}, "values": {"mean_charges_e": {"Ni": 0.38, "Rh": -0.02, "Pd": -0.09}, "mean_basin_volumes_Å3": {"Ni": 11.1, "Rh": 15.0, "Pd": 14.9}}, "ground_state": {"method": "r²SCAN", "program": "our DFT code", "energy_above_hull_meV_per_atom": 50, "magnetic_order": "ferromagnetic"}, "notes_on_the_results": {"notes": ["The remaining notes are on the crystal's structure and ground state.", "The ground state leaves out spin–orbit coupling, which is strong on Rh, and can change or remove the moments, and with them the order and any gap."]}, "run_times": {"this_property": ["Our DFT code, r²SCAN single point with Bader charges (6 atoms, 972 k-points, spin-polarised): 61 s on 16 vCPUs (Intel Xeon)."]}}